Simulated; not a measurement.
{"step": "SiBrCH3* → CH3* + SiBr*", "face": "TaSi₂(10-12)", "about": "Part of a network of reactions for the thermal atomic layer deposition of TaSi2 on itself. The slab was cut from the crystal at rev-vdW-DF2's lattice (a = 4.800, c = 6.586 Å), and is 7.6 Å thick, with its lowest 52% of atoms held and Si outermost. In rev-vdW-DF2 it had the lowest surface energy of 24 endings of 6 low-index faces that aren't polar, each in its smallest cell, at chemical potentials midway between those of the film's equilibria with its two neighbouring solids. In rev-vdW-DF2's tests of this slab with Cl, CO and an adatom, a finer k-mesh than the energies' moved an energy of adsorption by up to 0.009 eV (0.6%), a wider cell (where the site was the same) by 0.01 eV (0.7%), and more held layers by 0.06 eV (3.8%), where the percentages are of those energies' mean size.", "method": "Plane-wave PAW DFT in our DFT code. rev-vdW-DF2 made the structures and vibrations, from starts that learned potentials proposed, and r²SCAN+rVV10, optB88-vdW and RPBE are single points on those structures. optB88-vdW is close kin to rev-vdW-DF2, so their agreement shows little, and RPBE has no dispersion, so it binds large fragments too weakly. A star marks what is adsorbed. Each fragment is alone in its cell on a clean face, where a film that grows is crowded and rough. Energies are electronic, with no zero-point energy unless they say so. The slab is Ta27Si60, with its lowest 45 atoms held, in a cell of 1.53 nm² by 25 Å, with a dipole correction. Its k-mesh is 2×2 shifted for structures and 3×3 shifted for energies, which are extrapolated from a Gaussian smearing of 0.2 eV. Each energy had a search for lower electronic states. rev-vdW-DF2's also tested for a magnet, and the other methods have spin only where it found one. Wavenumbers are with the slab held still, so by the reduced mass the stretch of a bond to one of its atoms is too low, by up to about half where that atom is much the lighter. Reactants and products are each at their lowest found, and apart, from runs that aren't among those timed here. Atoms count as bonded within 1.22 times the sum of their covalent radii plus 0.1 Å, and hollows of different stacking aren't told apart.", "search": "The learned potential PET-MAD began 18 scans and 40 guesses with the bonds half made, and refined the lowest, which it also tried at 24 other places. Another learned potential climbed from 32 copies of the lowest tops. DFT tried 2 of the lowest paths, and a lower one may exist. Moves between sites and conformers are taken to be faster than the step. One calculator jumped between all these structures, which is the likely cause of any warning on its trajectory's energy.", "known_errors": ["Against 15 barriers of small molecules on Ru, Rh, Ir and NiAl, derived from measurements (three are those of functionals that match molecular beams, one of them RPBE), the mean absolute error was 0.41 eV (46% of the mean size) in rev-vdW-DF2, 0.50 (55%) in r²SCAN+rVV10, 0.35 (39%) in optB88-vdW and 0.16 (18%) in RPBE. On average rev-vdW-DF2 put the 7 from the gas 0.56 eV (77%) too low, the 5 splittings on the surface 0.29 eV (31%) too low and the 3 recombinations 0.28 eV (22%) too high. In rev-vdW-DF2, 29 differences between them of over 0.2 eV (0.87 on average) were 58% off, and 86% had the right sign. So rev-vdW-DF2 missed our pass mark (0.2 eV and 25%, with differences under 50% off and 85% right in sign). RPBE met it. Trends between faces are barely tested. No measured case had a halogen, a precursor or a large ligand, or was on Mo or a silicide.", "A random 162 steps were searched again on PET-MAD alone, about three times as hard and from another seed. In rev-vdW-DF2 its top was over 0.1 eV lower (about 14% of a typical barrier) in 24, and that much higher in 11. Only 10 of the lower ones were converged saddles that lead to the products, and those were at most 0.5 eV lower.", "As a test of the program alone, VASP made r²SCAN+rVV10 single points on the same structures for 1099 steps of smaller fragments without spin. Its barriers differed from our DFT code's by a mean 0.004 eV (0.6% of their mean size), and by at most 0.03."], "outcome": "The top is a saddle that was converged on DFT's forces, with a negative curvature along its mode. DFT relaxations from its two sides gave the structures before and after it. Those could stop at 0.05 eV/Å, so either may be a shelf and no true minimum.", "top_above_the_reactants_eV": {"r²SCAN+rVV10": 1.37, "optB88-vdW": 1.34, "RPBE": 1.39}, "reaction_energy_eV": {"rev-vdW-DF2": -0.37, "r²SCAN+rVV10": -0.44, "optB88-vdW": -0.23, "RPBE": -0.17, "range": "0.27 eV, 89% of their mean size (0.21 eV without RPBE)", "signs": "agree"}, "rates": {"about": "By transition-state theory, at kT/h over the highest in free energy of the top and the two sides, with no tunnelling, diffusion or count of equivalent paths. Where two fragments meet, a constant is per site, and is to be multiplied by both coverages. The adsorbate's atoms vibrate harmonically on a rigid slab, with imaginary modes and those under 50 cm⁻¹ raised to that, which understates the entropy of what is loosely bound.", "°C": [200, 300, 400], "forward": {"rev-vdW-DF2_zero_point_change_to_the_top_eV": -0.05, "rev-vdW-DF2_prefactor_over_the_top_at_300_°C_per_s": "3.5e+12", "log10_rate_constant_per_s": {"rev-vdW-DF2": [-0.8, 1.6, 3.3], "r²SCAN+rVV10": [-1.6, 0.9, 2.7], "optB88-vdW": [-1.2, 1.2, 2.9], "RPBE": [-1.8, 0.7, 2.5], "range": [1.0, 0.9, 0.8], "range_without_RPBE": [0.8, 0.7, 0.6]}}, "backward": {"rev-vdW-DF2_zero_point_change_to_the_top_eV": -0.03, "rev-vdW-DF2_prefactor_over_the_top_at_300_°C_per_s": "1.3e+13", "log10_rate_constant_per_s": {"rev-vdW-DF2": [-4.4, 0.9], "r²SCAN+rVV10": [-6.0, -2.6, -0.2], "optB88-vdW": [-3.3, -0.4, 1.6], "RPBE": [-3.3, -0.4, 1.6], "range_without_RPBE": [2.7, 2.2, 1.8]}}}, "in_rev-vdW-DF2": {"apart": {"SiBrCH3*": "Si to 1 Si and 1 Ta", "CH3*": "C to 1 Si and 1 Ta; H to 1 Ta", "SiBr*": "Si to 2 Si and 2 Ta"}, "along_the_path": {"before": {"eV_against_the_top_on_the_structures_mesh": -1.23, "parting_C1–Si5_Å": 1.89, "bonded": "Si to 1 Si and 1 Ta"}, "top": {"eV_against_the_top_on_the_structures_mesh": 0.0, "parting_C1–Si5_Å": 2.31, "bonded": "C to 1 Si; Si to 2 Si and 1 Ta"}, "after": {"eV_against_the_top_on_the_structures_mesh": -1.66, "parting_C1–Si5_Å": 4.73, "bonded": "C to 1 Si and 1 Ta; H to 1 Ta; Si to 2 Si and 2 Ta"}}, "at_the_top": {"bonds_to_the_slab_Å": {"C1–Si(s)": [2.1], "Si5–Si(s)": [2.33, 2.61], "Si5–Ta(s)": [2.51]}, "own_bonds_Å": {"C1–H2": 1.11, "C1–H3": 1.1, "C1–H4": 1.11, "C1–Si5": 2.31, "Si5–Br6": 2.26}, "bader_charge_e": -0.52, "bader_charges_e": {"C1": -0.73, "H2": 0.06, "H3": 0.04, "H4": 0.06, "Si5": 0.67, "Br6": -0.63}, "work_function_eV": {"clean": 4.94, "with_it": 4.69}, "d_band_centre_of_the_bonded_atoms_when_clean_eV": 0.61, "largest_move_of_a_slab_atom_Å": 0.29, "wavenumbers_cm-1": "282i 33 46 99 117 169 223 274 348 460 578 682 1202 1357 1374 2877 2913 3020", "structure_Å": "C1 0.00 0.00 1.99; H2 0.61 -0.88 2.27; H3 0.63 0.90 2.01; H4 -0.72 0.04 2.83; Si5 -2.03 0.58 1.05; Br6 -3.23 0.87 2.94; Si(s) -0.07 -0.82 0.05; Ta(s) -2.33 -0.38 -1.25; Si(s) -1.40 2.39 -0.27"}}, "run_times": ["a search for a fragment's poses with the learned potential PET-MAD (93 atoms): 770 s on 16 vCPUs (Intel Xeon).", "a search for a step's saddles with the learned potential PET-MAD (93 atoms): 2,225 s on 16 vCPUs (AMD EPYC).", "rev-vdW-DF2 search for a saddle and its ends in our DFT code, with the learned potential PET-MAD choosing the steps (93 atoms): 1,819 s on 16 vCPUs (AMD EPYC).", "rev-vdW-DF2 relaxation of a slab in our DFT code (87 atoms): 36 s on 16 vCPUs (AMD EPYC).", "rev-vdW-DF2 single point on a slab in our DFT code, with a search for lower electronic states, 3 runs (87 to 93 atoms): 24 to 328 s each on 16 vCPUs (AMD EPYC).", "r²SCAN+rVV10 single point on a slab in our DFT code, with a search for lower electronic states, 2 runs (87 to 93 atoms): 135 to 395 s each on 16 vCPUs (AMD EPYC).", "optB88-vdW single point on a slab in our DFT code, with a search for lower electronic states, 2 runs (87 to 93 atoms): 43 to 126 s each on 16 vCPUs (AMD EPYC).", "RPBE single point on a slab in our DFT code, with a search for lower electronic states, 2 runs (87 to 93 atoms): 48 to 98 s each on 16 vCPUs (AMD EPYC).", "searches for saddles and their ends with a learned potential, and not DFT (93 atoms): 23 s on one shared H100.", "rev-vdW-DF2 force constants of an adsorbate by finite differences in our DFT code (93 atoms): 1,148 s on 16 vCPUs (Intel Xeon)."]}